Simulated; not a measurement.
{"formula": "Cs2VTeSe2", "space_group": "C2/m", "property": "magnetic ground state among collinear orders", "method": {"name": "r²SCAN+rVV10", "program": "dft", "known_error": "On insulators without a U in our tests, it told rightly whether a magnet has a net moment or is an antiferromagnet in 124 of 135, missed measured ordered moments by 0.4 μB on average, and gave an order to 9 of 22 that really have none. Its competing phases and elements may have used any of our builds. Put on one zero, their energies agreed within 0.13 meV per atom in nine of ten, but about one magnetic run in fifty ended in another state."}, "notes": ["The moments are spins alone, and a site's is that within a sphere whose radius is about 0.4 of its atom's shortest bond.", "The values with spin–orbit coupling rest on a further run, with no atom moved and the spins started along c. All the others leave it out.", "Without a U, the gap in r²SCAN+rVV10 of a compound with moments on an open d shell can be several times too narrow."], "caution": "Some of these results are doubtful; see the notes after them.", "structure": {"cell": {"a": 14.364, "b": 7.567, "c": 10.468, "beta": 125.16}, "sites": [["Cs", "4i", 0.0753, 0, 0.3554], ["Cs", "4i", 0.2754, 0, 0.164], ["V", "4i", 0.3983, 0, 0.8427], ["Te", "4i", 0.3998, 0, 0.6048], ["Se", "4g", 0, 0.2513, 0], ["Se", "4i", 0.2178, 0, 0.7778]], "relaxed_in": "r²SCAN+rVV10", "starting_structure": "a calculated one from the Open Quantum Materials Database"}, "values": {"magnetic_order": "antiferromagnetic", "kind_of_order_is_decided_in_this_method": true, "net_moment_μB_per_formula_unit": 0.0, "site_moments_μB": {"V": [0.49, -0.49]}, "with_spin_orbit": {"sizes_of_spin_moments_μB": {"V": 0.5}}, "without_it_on_the_same_k_points": {"sizes_of_spin_moments_μB": {"V": 0.49}}, "list_of_orders": [{"order": "the ground state's order (spins opposed in all of the V–V pairs at 2.88 Å, half at 6.98 Å and half at 7.71 Å)", "energy_meV_per_magnetic_atom": -95}, {"order": "spins opposed in all of the V–V pairs at 2.88 Å, none at 6.98 Å and none at 7.71 Å", "energy_meV_per_magnetic_atom": -95}, {"order": "spins opposed in all of the V–V pairs at 2.88 Å, all at 6.98 Å and all at 7.71 Å", "energy_meV_per_magnetic_atom": -95}, {"order": "spins opposed in all of the V–V pairs at 2.88 Å, all at 6.98 Å and none at 7.71 Å", "energy_meV_per_magnetic_atom": -95}, {"order": "parallel spins (1.0 μB on V)", "energy_meV_per_magnetic_atom": 0}]}, "ground_state": {"method": "r²SCAN+rVV10", "program": "dft", "energy_above_hull_meV_per_atom": 26}, "notes_on_the_results": {"notes": ["By their coarse meshes of k-points, the list's energies can be several meV off.", "Spins are opposed in all of the V–V pairs at 2.88 Å. The spins form (111) layers 2.2 to 2.3 Å apart, two up and two down.", "This is the lowest state found from 18 collinear starts. The list's distances and energies, per V, are from rougher runs with fewer k-points, on one structure close to the final one. With the two compared states relaxed and with the full k-points, this state lies 61 meV per V below parallel spins. The list leaves out further states, from −0.3 up. In the list, the state at 0 is a metal."]}}